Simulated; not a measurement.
{"formula": "Sc2NiAuC", "space_group": "P4/mmm", "property": "orbital make-up of the electronic states", "method": {"name": "r²SCAN, with Löwdin's projections of the states", "program": "our DFT code", "known_error": "In our tests on 61 crystals, our DFT code and VASP agreed within 0.05 eV on a centre and 1 point on a share nine times in ten, but another choice of orbitals often changes a share by 10 to 60% of itself, and typically moves a centre by 0.1 eV, or by 0.3 for an early metal's d and 0.7 for a metal's p."}, "notes": ["Our DFT code projects the states on free atoms' orbitals, made orthogonal by Löwdin's method, and our own script averages over energy, so counts and shares are approximate.", "A shell's centre is the mean energy of the middle 80% of its filled states, over all its element's atoms, and its marks are the means around their 10% and 90% points. Its count includes its share of the bonds, so a formally empty shell has one too.", "Energies are from the Fermi level, and states are counted down to −12 eV, or −17 for Sc 3d and C 2p. A shell may have gaps between its marks, so its centre is a mean and needn't be a level. Weight in a distant band can pull a mark far out, and the centre too.", "Densities of states are of both spins, and are converged to about 5%, except beside narrow peaks and in dips. Those at the Fermi level are averaged over about 0.1 eV, so beside a steep edge they take in its tail.", "The rest of the states lies in shells that aren't named, such as most elements' outer s, or in no orbital, as between the atoms. Most metals' empty p shells aren't projected on, so their neighbours' counts and shares take in part of that weight.", "The d shell of Sc is wide enough to take in part of the neighbours' states, so its weight in the filled states and at the Fermi level can be too high.", "These states are calculated without spin–orbit coupling, which would split Au 5d."], "structure": {"cell": {"a": 4.567, "c": 3.671}, "sites": [["Sc", "2e", 0, 0.5, 0.5], ["Ni", "1a", 0, 0, 0], ["Au", "1c", 0.5, 0.5, 0], ["C", "1b", 0, 0, 0.5]], "relaxed_in": "r²SCAN", "starting_structure": "a calculated one from the Alexandria database"}, "values": {"filled_shells": {"Sc 3d": {"electrons_per_atom": 1.8, "centre_eV": -2.69, "lower_mark_eV": -6.6, "upper_mark_eV": -0.3}, "Ni 3d": {"electrons_per_atom": 8.7, "centre_eV": -2.42, "lower_mark_eV": -4.5, "upper_mark_eV": -1.0}, "Au 5d": {"electrons_per_atom": 9.6, "centre_eV": -5.15, "lower_mark_eV": -5.6, "upper_mark_eV": -4.2}, "C 2p": {"electrons_per_atom": 3.6, "centre_eV": -3.64, "lower_mark_eV": -5.9, "upper_mark_eV": -1.1}}, "states_at_the_fermi_level_per_eV_per_atom": 0.63, "mean_states_per_eV_per_atom_in_ranges_from_the_fermi_level": {"−1.5 to 0 eV": 0.54, "−0.3 to 0 eV": 0.62, "0 to 0.3 eV": 0.65, "0 to 1.5 eV": 0.67}, "shares_at_the_fermi_level_percent": {"Sc 3d": 43, "Ni 3d": 26, "C 2p": 10, "Au 5d": 2, "the rest": 19}, "states_at_the_fermi_level_per_eV_per_atom_of_its_element": {"Sc 3d": 0.68, "Ni 3d": 0.82, "Au 5d": 0.048, "C 2p": 0.33}}, "ground_state": {"method": "r²SCAN", "program": "our DFT code", "energy_above_hull_meV_per_atom": 13, "magnetic_order": "none"}, "notes_on_the_results": {"notes": ["Within 1.5 eV of the Fermi level the density of states, per eV and atom and averaged over about 0.1 eV, is highest (0.83) at +0.75 eV. Within 1.5 eV of the Fermi level it is lowest (0.34) at −0.45 eV."]}, "run_times": {"this_property": ["Our DFT code, r²SCAN single point with density of states (5 atoms, 640 k-points, 4,050-point k-mesh for the density of states): 29 s on 4 vCPUs (AMD EPYC)."]}}